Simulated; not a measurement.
{"property": "formation energy and charge levels of a defect in a 2D semiconductor or insulator", "host": "monolayer BiOCl (matlockite type)", "formula": "BiOCl", "defect": "C on a site of O", "symbol": "C_O", "series": ["Atoms on a site of O, in monolayer BiOCl, with what is put in changing", "Monolayers with C on the site of an anion, with the host changing"], "method": "Plane-wave PAW DFT in our DFT code, on a free-standing monolayer that repeats only in its plane, with no symmetry and no vibrations. r²SCAN+rVV10 made 76 rough relaxations in a cell of 54 sites at one k-point, from different sites, remade bonds, random moves and net spins, and from the lowest neutral shapes among 120 relaxations in the learned potential PET-MAD and in another. r²SCAN+rVV10 relaxed the lowest few at each charge in the main cell of 150 sites at Γ, and HSE06, which has no dispersion here, relaxed the lowest few of those, and each charge's shape at the next. r²SCAN+rVV10 also tried HSE06's lowest. rev-vdW-DF2 relaxed only r²SCAN+rVV10's lowest, or failing that HSE06's. Each of these three functionals has its own lattice, which is held. Forces were brought under 0.025 eV/Å. The charges from −2 to +2 were tried. The screened hybrid is a single point on HSE06's structure. It is r²SCAN with a share of exact exchange that follows the sheet's calculated screening, from 16% at short range to 100% at long range. Spin–orbit coupling is only in the values that name it, which are single points with any moment along the normal. Each listed charge's lowest state in the main cell was tested by our DFT code's search for lower electronic states. A charged cell is corrected to a lone defect by our own form of the dielectric-slab correction (after Komsa and others, Phys. Rev. X 4, 031044), with r²SCAN+rVV10's static polarisabilities and the far atoms' potentials.", "lab_check_and_known_error": "This kind missed its lab check for levels, sites and ionisation energies, and passed it for the type of doping. The levels were measured by tunnelling in Mo and W dichalcogenides on substrates, while these sheets are free, and are themselves uncertain by 0.1 to 0.35 eV. With spin–orbit shifts added, HSE06's one-electron levels missed 21 measured depths by 0.30 eV on average (14% of the gap, against a mark of 10%), mostly by being shallower, and ordered 87% of clearly different pairs rightly. Its charge transition levels missed 12 by 0.29 eV (15%), the screened hybrid's by 0.27 (14%), and both ordered only 55% rightly. HSE06 had the measured type of doping in 24 of 26 cases, and the site, shape or spin in 10 of 14, some of them measured on thicker crystals, and two hosts' ionisation energies missed by 3% on average. Before doubtful measurements were set aside those were 25 of 29, 10 of 15 and, for three hosts, 6%. No formation energy was checked against a measurement. In r²SCAN+rVV10, and mostly in Mo and W dichalcogenides, a cell about twice as large moved formation energies and levels by 0.02 eV on average (under 1% of the mean energy or gap), though a shallow carrier's can move by 0.2. In that functional VASP repeated 49 formation energies to 0.02 eV on average (0.7% of their mean size), and 99 levels to under 0.01 eV (0.3% of the gap). In 59 cases from across this kind, a search with three times the starts found an HSE06 state that was over 0.1 eV lower (4% of a typical gap) at 10 of 195 charges, by up to 0.85 eV, though at none in a Mo or W dichalcogenide.", "definitions": "A defect counts as named while its guests stay near their sites and no other atom leaves its own by most of a bond. Other defects of the same atoms, such as swaps, weren't searched in full. Charge transition levels are thermodynamic, between the lowest shapes and spins found at each charge, and include the weakly screened energy of charging a sheet in vacuum. Of the band gaps, only the screened hybrid's and G₀W₀'s have that energy too, so a level just beyond another method's edge (a negative depth) can be inside a free sheet's gap. The screened hybrid's depths can be a few tenths of an eV too large, as its gap is mostly wider than G₀W₀'s and lacks spin–orbit coupling. A substrate or a dielectric would narrow the gap, and make donors and acceptors shallower. A carrier spreads over the cell if its mean weight on the outer half of the atoms is over 60% of that on all. A charge that is only such a carrier isn't counted, and a method that doesn't hold a charge has no value for its levels. A defect that is positive at mid-gap acts as a donor, and one that is negative as an acceptor, while a neutral one may still be a deep trap. There two charges are given where a level lies within 0.1 eV, and a neutral defect's spread carrier counts as given up. The screening length is 2π times the in-plane polarisability. One-electron levels are Kohn–Sham eigenvalues above that method's valence band, aligned by the far atoms with no charge correction. They're among the ten bands on either side of the last filled one, less those that spread over the cell. Without spin or spin–orbit coupling each holds two electrons. HSE06's solid reservoirs have r²SCAN+rVV10's cells, which are scaled to its own minimum unless they hold layers, chains or molecules. In a limit that is rich in one of the host's elements, the monolayer sets the other's, and no further compound is considered. A method in which the monolayer is unstable against its elements has no such limits. Heights count from the bent sheet, and nearest atoms are in Å from the defect's middle, with z along the normal. Moments are Hirshfeld's. A small v is a vacancy.", "notes": ["C_O(+1) is counted, in r²SCAN+rVV10 and the runs that start from it, with another shape. There: One C lies 1.37 Å sideways from a site of O, with 1 O at 1.39 Å and 2 Bi at 2.25 Å. From it, that site's other neighbours are 3 O at 3.09, 3.11 and 3.93 Å and 2 Bi at 3.44 Å.", "The charge +3 wasn't tried, and may be stable too."], "host_values": {"lattice_constants_Å": {"HSE06": [3.855], "r²SCAN+rVV10": [3.851], "rev-vdW-DF2": [3.877]}, "bonds_in_HSE06_Å": {"Bi–O": [2.3], "Bi–Cl": [3.06]}, "band_gap_eV": {"HSE06": 3.77, "screened hybrid": 4.93, "r²SCAN+rVV10": 3.2, "rev-vdW-DF2": 2.75, "r²SCAN+rVV10 with spin–orbit coupling": 2.85, "G₀W₀ from r²SCAN, on HSE06's structure": 4.82}, "valence_band_from_the_vacuum_eV": {"HSE06": -8.18, "screened hybrid": -8.81, "r²SCAN+rVV10": -7.71, "rev-vdW-DF2": -7.66, "r²SCAN+rVV10 with spin–orbit coupling": -7.74}, "static_screening_length_in_r²SCAN+rVV10_Å": 226.0, "carriers_trapped_by_the_perfect_sheet": {"about": "In the same cells and methods, the sheet with no defect was searched for a pair of holes or of electrons that traps itself, from joined atoms and broken bonds, and in HSE06 for a single carrier, from a few distortions. A positive depth means that they are lower trapped than in the band, and a negative one that the state is metastable. No barrier to trapping was calculated, and none of this was checked against a measurement.", "states": [{"carriers": "two electrons", "structure_in_HSE06": "Of the host's atoms, these have drawn together: Bi–Bi from 3.86 to 3.00 Å. Of the host's atoms, these have drawn apart: Bi–O from 2.30 to 2.90 Å and Bi–O from 2.30 to 2.91 Å.", "transition": "(0/-2)", "below_the_conduction_band_eV": {"HSE06": -0.48, "screened hybrid": 0.02, "r²SCAN+rVV10": -0.71}}, {"carriers": "a hole", "structure_in_HSE06": "No bond is made or broken. The largest moment is 0.16 μB, on Bi.", "transition": "(+1/0)", "above_the_valence_band_eV": {"HSE06": -0.05, "screened hybrid": 0.51}}, {"carriers": "two holes", "structure_in_HSE06": "One O lies 1.30 Å sideways from a site of O, with 1 O at 1.45 Å and 2 Bi at 2.29 Å. From it, that site's other neighbours are 3 O at 3.00 (×2) and 3.87 Å and 2 Bi at 3.45 Å.", "transition": "(+2/0)", "above_the_valence_band_eV": {"HSE06": 0.07, "screened hybrid": 0.5, "r²SCAN+rVV10": -0.53}}]}, "formation_energy_eV_per_formula_unit": {"HSE06": -3.67, "r²SCAN+rVV10": -4.31, "rev-vdW-DF2": -4.11}}, "formation_energy_when_neutral_eV": {"from graphite and O₂ gas": {"HSE06": 7.26, "r²SCAN+rVV10": 7.9, "rev-vdW-DF2": 7.46}}, "charge_with_the_Fermi_level_at_mid_gap": {"HSE06": "+2", "screened hybrid": "+2", "r²SCAN+rVV10": "+2 or -2", "rev-vdW-DF2": "+2"}, "charges_stable_within_the_gap": {"HSE06": [2, -2], "screened hybrid": [2, -2]}, "charge_transition_levels": [{"transition": "(+2/+1)", "from_the_vacuum_eV": {"HSE06": -5.59, "screened hybrid": -5.62, "r²SCAN+rVV10": -5.65, "rev-vdW-DF2": -5.61, "r²SCAN+rVV10 with spin–orbit coupling": -5.68}, "above_the_valence_band_eV": {"HSE06": 2.59, "screened hybrid": 3.19, "r²SCAN+rVV10": 2.06, "rev-vdW-DF2": 2.05, "r²SCAN+rVV10 with spin–orbit coupling": 2.06}, "below_the_conduction_band_eV": {"HSE06": 1.18, "screened hybrid": 1.74, "r²SCAN+rVV10": 1.13, "rev-vdW-DF2": 0.7, "r²SCAN+rVV10 with spin–orbit coupling": 0.79}, "notes_on_the_results": {"caution": ["At the charge +1, r²SCAN+rVV10 has another shape or spin than HSE06, and rev-vdW-DF2 starts from that. In HSE06 the charge +1 is never the lowest (negative U)."]}}, {"transition": "(+1/0)", "from_the_vacuum_eV": {"HSE06": -5.97, "screened hybrid": -5.98, "r²SCAN+rVV10": -5.81, "rev-vdW-DF2": -6.03, "r²SCAN+rVV10 with spin–orbit coupling": -6.1}, "above_the_valence_band_eV": {"HSE06": 2.21, "screened hybrid": 2.82, "r²SCAN+rVV10": 1.9, "rev-vdW-DF2": 1.63, "r²SCAN+rVV10 with spin–orbit coupling": 1.63}, "below_the_conduction_band_eV": {"HSE06": 1.56, "screened hybrid": 2.11, "r²SCAN+rVV10": 1.29, "rev-vdW-DF2": 1.12, "r²SCAN+rVV10 with spin–orbit coupling": 1.21}, "notes_on_the_results": {"caution": ["At the charge +1, r²SCAN+rVV10 has another shape or spin than HSE06, and rev-vdW-DF2 starts from that. In HSE06 the charge +1 is never the lowest (negative U)."]}}, {"transition": "(0/-1)", "from_the_vacuum_eV": {"HSE06": -6.05, "screened hybrid": -6.4, "r²SCAN+rVV10": -6.41, "rev-vdW-DF2": -6.17, "r²SCAN+rVV10 with spin–orbit coupling": -6.16}, "above_the_valence_band_eV": {"HSE06": 2.12, "screened hybrid": 2.41, "r²SCAN+rVV10": 1.31, "rev-vdW-DF2": 1.49, "r²SCAN+rVV10 with spin–orbit coupling": 1.58}, "below_the_conduction_band_eV": {"HSE06": 1.65, "screened hybrid": 2.52, "r²SCAN+rVV10": 1.89, "rev-vdW-DF2": 1.26, "r²SCAN+rVV10 with spin–orbit coupling": 1.27}, "notes_on_the_results": {"caution": ["In HSE06 the charge 0 is never the lowest (negative U)."]}}, {"transition": "(-1/-2)", "from_the_vacuum_eV": {"HSE06": -6.43, "screened hybrid": -6.4, "r²SCAN+rVV10": -6.22, "rev-vdW-DF2": -6.3, "r²SCAN+rVV10 with spin–orbit coupling": -6.46}, "above_the_valence_band_eV": {"HSE06": 1.75, "screened hybrid": 2.41, "r²SCAN+rVV10": 1.49, "rev-vdW-DF2": 1.36, "r²SCAN+rVV10 with spin–orbit coupling": 1.28}, "below_the_conduction_band_eV": {"HSE06": 2.02, "screened hybrid": 2.52, "r²SCAN+rVV10": 1.7, "rev-vdW-DF2": 1.4, "r²SCAN+rVV10 with spin–orbit coupling": 1.57}, "notes_on_the_results": {"caution": ["In HSE06 the charge -1 is never the lowest (negative U)."]}}, {"transition": "(+2/-2)", "from_the_vacuum_eV": {"HSE06": -6.01, "screened hybrid": -6.1, "r²SCAN+rVV10": -6.02, "rev-vdW-DF2": -6.03, "r²SCAN+rVV10 with spin–orbit coupling": -6.1}, "above_the_valence_band_eV": {"HSE06": 2.17, "screened hybrid": 2.71, "r²SCAN+rVV10": 1.69, "rev-vdW-DF2": 1.63, "r²SCAN+rVV10 with spin–orbit coupling": 1.64}, "below_the_conduction_band_eV": {"HSE06": 1.6, "screened hybrid": 2.22, "r²SCAN+rVV10": 1.5, "rev-vdW-DF2": 1.12, "r²SCAN+rVV10 with spin–orbit coupling": 1.21}}], "agreement_of_the_methods": "HSE06, r²SCAN+rVV10 and rev-vdW-DF2 agree on the sign of the formation energy from the elements, and span 0.64 eV, or 8% of the largest. HSE06, screened hybrid, r²SCAN+rVV10 and rev-vdW-DF2 agree on its charge at mid-gap, though a level lies close to there. From the vacuum, the 4 functionals' (+2/+1) levels span 0.06 eV, or 2% of HSE06's gap. From the vacuum, the 4 functionals' (+1/0) levels span 0.22 eV, or 6% of HSE06's gap. From the vacuum, the 4 functionals' (0/-1) levels span 0.36 eV, or 10% of HSE06's gap. From the vacuum, the 4 functionals' (-1/-2) levels span 0.21 eV, or 6% of HSE06's gap. From the vacuum, the 4 functionals' (+2/-2) levels span 0.09 eV, or 2% of HSE06's gap.", "states": [{"charge": 2, "method": "HSE06", "net_spin_μB": 0, "structure": "One C lies in the sheet's middle plane, with 1 O at 1.26 Å and 2 Bi at 2.35 Å. A site of O is empty, and around it Bi–O is 2.24 (×2), 2.32 (×2), 2.44 (×2) and 2.80 (×2) Å, against 2.30 Å in the perfect sheet. Of the host's atoms, these have drawn apart: Bi–O from 2.30 to 2.80 Å and Bi–O from 2.30 to 2.81 Å.", "Bader_charges_e": ["C +0.36"], "one_electron_levels_in_the_gap_eV": {"HSE06": ["1.54: filled, 29% on Bi, 27% on C, 23% on O, 21% on Cl"], "r²SCAN+rVV10 with spin–orbit coupling": ["1.30 (×2): filled", "2.80 (×2): empty"]}, "charge_correction_eV": 2.17, "nearest_atoms": ["C 0.56 -0.56 0.00", "O 1.45 -1.45 0.01", "Bi -0.85 -1.52 1.61", "Bi 1.52 0.85 -1.61", "Bi -0.56 2.73 1.34", "Bi -2.74 0.56 -1.34", "O -2.44 2.43 0.00", "O 1.37 2.54 -0.14", "O -2.54 -1.37 0.14", "Cl -0.55 -1.34 -2.48", "Cl 1.34 0.55 2.49", "O 3.32 0.61 -0.14", "O -0.61 -3.32 0.14", "Cl -0.58 2.41 -2.63", "Cl -2.42 0.57 2.63", "Bi 1.40 -3.49 -1.30", "Bi 3.49 -1.39 1.30", "O -0.56 4.47 0.01", "O 3.32 -3.32 0.00", "O -4.47 0.56 -0.01", "Cl 3.33 -1.42 -2.66", "Cl 1.42 -3.35 2.67", "Bi 3.28 2.45 1.15", "Bi -2.45 -3.28 -1.15", "Bi -4.45 2.48 1.24", "Bi -2.49 4.45 -1.24", "Bi -4.53 -1.40 1.30", "Bi 1.40 4.53 -1.30"], "next_states_found": [{"higher_by_eV": {"HSE06": 0.09}, "net_spin_μB": 0, "structure": "One C lies 0.57 Å along the normal and 0.87 Å sideways from a site of O, with 1 O at 1.23 Å and 2 Bi at 2.29 and 2.49 Å. From it, that site's other neighbours are 3 O at 2.89, 3.00 and 3.57 Å and 2 Bi at 3.13 and 3.37 Å. Of the host's atoms, these have drawn together: Bi–Cl from 3.06 to 2.67 Å (×2) and Bi–Cl from 3.06 to 2.71 Å. Of the host's atoms, these have drawn apart: Bi–O from 2.30 to 3.02 Å, Bi–O from 2.30 to 3.13 Å, Bi–O from 2.30 to 3.14 Å and O–O from 2.73 to 3.57 Å. The sheet bends by 0.2 Å across the cell."}]}, {"charge": 1, "method": "HSE06", "net_spin_μB": 1, "structure": "One C lies 0.25 Å along the normal and 0.59 Å sideways from a site of O, with 1 O at 1.30 Å and 3 Bi at 2.27, 2.46 and 2.53 Å. From it, that site's other neighbours are 3 O at 2.77, 3.03 and 3.22 Å and 1 Bi at 3.05 Å. Of the host's atoms, these have drawn apart: Bi–Cl from 3.06 to 3.59 Å, Bi–O from 2.30 to 2.92 Å, Bi–O from 2.30 to 3.20 Å, Bi–O from 2.30 to 3.22 Å and O–O from 2.73 to 3.20 Å, among others. The sheet bends by 0.1 Å across the cell.", "largest_moments_μB": ["C 0.32", "O 0.18", "Bi 0.16", "Bi 0.14"], "Bader_charges_e": ["C -0.02"], "one_electron_levels_in_the_gap_eV": {"HSE06": ["1.46: up, filled, 32% on Bi, 28% on C, 21% on O, 20% on Cl", "1.64: up, filled, 35% on C, 26% on Bi, 25% on O, 14% on Cl", "1.62: down, filled, 33% on Bi, 28% on C, 20% on O, 19% on Cl", "3.21: down, empty, 37% on Bi, 27% on C, 22% on O, 14% on Cl"], "r²SCAN+rVV10 with spin–orbit coupling": ["1.00: filled", "1.11: filled", "1.69: filled"]}, "charge_correction_eV": 0.56, "nearest_atoms": ["C 0.00 0.00 -0.26", "O -0.43 -1.10 0.28", "Bi 2.28 0.09 -1.19", "Bi 0.41 2.06 1.15", "Bi -1.56 0.62 -1.78", "O 2.39 2.14 -0.04", "O 2.44 -1.72 0.21", "O -1.51 2.32 -0.27", "Bi 0.82 -2.09 1.80", "Cl 0.68 -1.80 -2.71", "Cl 2.32 0.36 2.65", "O -3.28 0.27 -0.18", "Cl -1.50 0.49 2.68", "Cl 0.54 2.16 -2.77", "O 0.60 -3.67 0.27", "O 4.38 0.21 0.05", "O 0.48 4.14 -0.11", "Bi -3.45 -1.54 1.25", "Bi -1.36 -3.77 -1.26", "Bi -3.31 2.22 1.09", "Cl -3.19 -1.77 -2.61", "Bi 4.31 2.17 1.23", "Bi 2.43 4.07 -1.28", "Bi 2.46 -3.63 -1.10", "Bi 4.50 -1.66 1.32", "Bi -1.44 4.28 -1.37"], "next_states_found": [{"higher_by_eV": {"HSE06": 0.04}, "net_spin_μB": 1, "structure": "One C lies in the sheet's middle plane, with 1 O at 1.38 Å and 2 Bi at 2.24 Å. A site of O is empty, and around it Bi–O is 2.24 (×2), 2.30 (×2), 2.40 (×2), 2.72 and 2.74 Å, against 2.30 Å in the perfect sheet."}]}, {"charge": 0, "method": "HSE06", "net_spin_μB": 0, "structure": "One C lies 0.17 Å along the normal and 0.49 Å sideways from a site of O, with 1 O at 1.41 Å and 3 Bi at 2.24, 2.29 and 2.32 Å. From it, that site's other neighbours are 3 O at 2.84, 2.99 and 3.08 Å and 1 Bi at 2.90 Å. Of the host's atoms, these have drawn apart: Bi–Cl from 3.06 to 3.53 Å (×2), Bi–O from 2.30 to 2.77 Å, Bi–O from 2.30 to 3.09 Å, Bi–O from 2.30 to 3.11 Å and O–O from 2.73 to 3.55 Å.", "Bader_charges_e": ["C -0.45"], "one_electron_levels_in_the_gap_eV": {"HSE06": ["1.35: filled, 30% on C, 29% on Bi, 20% on Cl, 20% on O", "1.45: filled, 32% on Bi, 31% on C, 26% on O, 12% on Cl"], "r²SCAN+rVV10 with spin–orbit coupling": ["0.98 (×2): filled", "1.20 (×2): filled"]}, "nearest_atoms": ["C 0.00 0.00 -0.18", "O -0.59 -1.22 0.21", "Bi 0.26 1.80 1.25", "Bi 2.01 -0.05 -1.28", "Bi -1.61 0.57 -1.64", "O 2.27 2.08 -0.05", "O 2.36 -1.81 0.13", "O -1.65 2.31 -0.21", "Bi 0.67 -2.13 1.67", "Cl 2.26 0.30 2.69", "Cl 0.58 -1.88 -2.79", "Cl -1.54 0.38 2.78", "O -3.36 0.22 -0.11", "Cl 0.38 2.17 -2.80", "O 0.50 -3.76 0.21", "O 4.34 0.14 0.06", "O 0.38 4.15 -0.13", "Bi -3.50 -1.57 1.26", "Bi -1.42 -3.81 -1.25", "Bi -3.45 2.24 1.14", "Bi 4.16 2.08 1.18", "Bi 2.30 3.97 -1.25", "Cl -3.35 -1.82 -2.63", "Bi 2.42 -3.74 -1.15", "Bi 4.39 -1.72 1.27", "Bi -1.52 4.23 -1.34"], "next_states_found": [{"higher_by_eV": {"HSE06": 0.27}, "net_spin_μB": 0, "structure": "One C lies 0.74 Å along the normal and 0.57 Å sideways from a site of O, with 1 Cl at 1.89 Å and 3 Bi at 2.28 Å. From it, that site's other neighbours are 4 O at 2.69 (×2) and 3.24 (×2) Å and 1 Bi at 3.42 Å."}, {"higher_by_eV": {"HSE06": 0.59}, "net_spin_μB": 2, "structure": "One C lies 0.13 Å sideways from a site of O, with 4 Bi at 2.29 (×2) and 2.48 (×2) Å. From it, that site's other neighbours are 4 O at 2.62, 2.83 (×2) and 2.85 Å."}]}, {"charge": -1, "method": "HSE06", "net_spin_μB": 1, "structure": "One C lies 0.06 Å sideways from a site of O, with 4 Bi at 2.24, 2.26 (×2) and 2.37 Å. From it, that site's other neighbours are 4 O at 2.79 (×2) and 2.87 (×2) Å.", "largest_moments_μB": ["C 0.46", "Bi 0.17"], "Bader_charges_e": ["C -1.20"], "one_electron_levels_in_the_gap_eV": {"HSE06": ["0.41: up, filled, 34% on C, 28% on Cl, 23% on Bi, 15% on O", "0.56 (×2): up, filled, 33% on C, 28% on Bi, 24% on Cl, 15% on O", "0.73 (×2): down, filled, 35% on C, 29% on Bi, 23% on Cl, 15% on O", "2.17: down, empty, 41% on C, 30% on Bi, 19% on Cl, 10% on O"], "r²SCAN+rVV10 with spin–orbit coupling": ["0.30: filled", "0.44 (×2): filled", "0.56 (×2): filled", "1.35: empty"]}, "charge_correction_eV": 0.54, "nearest_atoms": ["C 0.00 0.00 -0.04", "Bi 0.00 -1.79 1.30", "Bi 1.91 0.08 -1.26", "Bi -1.91 0.09 -1.26", "Bi 0.00 2.05 1.15", "O -2.01 -1.94 0.01", "O 2.01 -1.94 0.01", "O 1.99 2.06 -0.05", "O -1.99 2.06 -0.05", "Cl 0.00 -1.87 -2.64", "Cl 1.95 0.04 2.66", "Cl -1.95 0.04 2.66", "Cl 0.00 2.02 -2.71", "O 0.00 -3.81 -0.02", "O 0.00 3.92 -0.06", "O 3.87 0.06 0.03", "O -3.87 0.06 0.03", "Bi -1.93 -3.79 -1.23", "Bi 1.93 -3.79 -1.23", "Bi -3.85 -1.88 1.26", "Bi 3.85 -1.88 1.26", "Bi 3.87 1.99 1.23", "Bi -3.87 2.00 1.24", "Bi 1.97 3.94 -1.31", "Bi -1.97 3.94 -1.31"], "next_states_found": [{"higher_by_eV": {"HSE06": 1.43}, "net_spin_μB": 1, "structure": "One O lies 0.30 Å along the normal and 1.26 Å sideways from a site of O, with 1 C at 1.40 Å and 1 Bi at 2.12 Å. From it, that site's other neighbours are 3 Bi at 2.76 and 3.08 (×2) Å and 3 O at 2.81, 3.25 and 4.08 Å. One C lies 0.14 Å along the normal and 0.31 Å sideways from a site of O, with 1 O at 1.40 Å and 3 Bi at 2.25, 2.27 and 2.29 Å. From it, that site's other neighbours are 3 O at 2.82, 2.96 and 2.98 Å and 1 Bi at 2.98 Å. Those two sites are 2.72 Å apart, in one plane of atoms. Of the host's atoms, these have drawn apart: Bi–Cl from 3.06 to 3.60 Å."}]}, {"charge": -2, "method": "HSE06", "net_spin_μB": 0, "structure": "One C lies on a site of O, with 4 Bi at 2.21 Å. From it, that site's other neighbours are 4 O at 2.84 Å.", "Bader_charges_e": ["C -1.43"], "one_electron_levels_in_the_gap_eV": {"HSE06": ["0.69 (×2): filled, 35% on C, 29% on Bi, 22% on Cl, 15% on O", "0.78: filled, 34% on C, 32% on Bi, 21% on Cl, 13% on O"], "r²SCAN+rVV10 with spin–orbit coupling": ["0.49 (×4): filled", "0.64 (×2): filled"]}, "charge_correction_eV": 2.19, "nearest_atoms": ["C 0.00 0.00 0.00", "Bi 0.00 -1.82 1.26", "Bi 1.82 0.00 -1.26", "Bi -1.82 0.00 -1.26", "Bi 0.00 1.82 1.26", "O -2.01 -2.01 0.00", "O 2.01 -2.01 0.00", "O -2.01 2.01 0.00", "O 2.01 2.01 0.00", "Cl 0.00 1.95 -2.73", "Cl 1.96 0.00 2.73", "Cl 0.00 -1.96 -2.73", "Cl -1.96 0.00 2.73", "O 0.00 3.87 -0.05", "O 3.88 0.00 0.05", "O -3.88 0.00 0.05", "O 0.00 -3.88 -0.04", "Bi 1.94 -3.86 -1.24", "Bi -1.94 -3.86 -1.24", "Bi 3.86 -1.93 1.24", "Bi -3.86 -1.93 1.24", "Bi 3.86 1.94 1.24", "Bi -3.86 1.94 1.24", "Bi 1.94 3.86 -1.25", "Bi -1.94 3.86 -1.25"]}], "lowest_neutral_shapes_of_the_search": [{"method": "r²SCAN+rVV10, roughly, in the small cell", "above_the_lowest_eV": 0.0, "net_spin_μB": 0, "structure": "One C lies 0.20 Å along the normal and 0.56 Å sideways from a site of O, with 1 O at 1.44 Å and 3 Bi at 2.25, 2.31 and 2.34 Å. From it, that site's other neighbours are 3 O at 2.80, 2.96 and 3.12 Å and 1 Bi at 2.88 Å. Of the host's atoms, these have drawn apart: Bi–O from 2.30 to 2.88 Å, Bi–O from 2.30 to 3.02 Å and O–O from 2.72 to 3.41 Å."}, {"method": "r²SCAN+rVV10, roughly, in the small cell", "above_the_lowest_eV": 0.13, "net_spin_μB": 0, "structure": "One C lies 0.72 Å along the normal and 0.54 Å sideways from a site of O, with 1 Cl at 1.94 Å and 3 Bi at 2.28 Å. From it, that site's other neighbours are 4 O at 2.67 (×2) and 3.17 (×2) Å and 1 Bi at 3.36 Å."}], "run_times": ["r²SCAN+rVV10 single point in our DFT code (54 atoms): 20 s on 4 vCPUs (AMD EPYC).", "r²SCAN+rVV10 rough relaxations of the search, up to eight in turn, in our DFT code, 15 runs (54 atoms): 117 to 1,461 s each on 4 vCPUs (AMD EPYC, Intel Xeon).", "relaxations with a learned potential, and not DFT (54 atoms): 11 s on one shared H100.", "relaxations with the learned potential PET-MAD, and not DFT (54 atoms): 238 s on 16 vCPUs (AMD EPYC).", "r²SCAN+rVV10 single point in our DFT code, 7 runs (150 atoms): 55 to 447 s each on 16 vCPUs (AMD EPYC, Intel Xeon).", "r²SCAN+rVV10 relaxation in our DFT code, 10 runs (150 atoms): 130 to 705 s each on 16 vCPUs (AMD EPYC, Intel Xeon).", "HSE06 single point in our DFT code (150 atoms): 15 s on one H200.", "HSE06 relaxation in our DFT code, 19 runs (150 atoms): 18 to 66 s each on one H100.", "HSE06 search for a lower electronic state in our DFT code, 7 runs (150 atoms): 46 to 66 s each on one H100.", "r²SCAN+rVV10 search for a lower electronic state in our DFT code, 6 runs (150 atoms): 316 to 598 s each on 16 vCPUs (AMD EPYC, Intel Xeon).", "screened hybrid single point in our DFT code (150 atoms): 45 s on one H200.", "screened hybrid single point with a search for a lower electronic state in our DFT code, 5 runs (150 atoms): 61 to 170 s each on one H100.", "rev-vdW-DF2 single point in our DFT code (150 atoms): 45 s on 16 vCPUs (AMD EPYC).", "rev-vdW-DF2 relaxation with a search for a lower electronic state in our DFT code, 5 runs (150 atoms): 116 to 1,737 s each on 16 vCPUs (AMD EPYC, Intel Xeon).", "r²SCAN+rVV10 spin–orbit single point in our DFT code (150 atoms): 15 s on one H200.", "r²SCAN+rVV10 spin–orbit single point with a search for a lower electronic state in our DFT code, 5 runs (150 atoms): 15 to 57 s each on one H100."]}